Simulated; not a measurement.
{"formula": "BaCaSn2Cl8", "space_group": "P-1", "property": "relaxed structure and formation energy", "method": {"name": "r²SCAN+rVV10", "program": "dft"}, "notes": ["The values with spin–orbit coupling rest on a further run, with no atom moved. All the others leave it out.", "The hull is built from a list of measured and predicted phases of these elements, in the same method. Most of those were relaxed by a learned potential and then loosely by DFT, which in a few left the potential's cell as it was.", "A label such as Cl1 counts that element's sites, in the structure's order.", "The formation energy is relative to bcc Ba, fcc Ca, grey Sn and Cl₂ molecules.", "Our list of phases has no other structure of this formula, so none was compared.", "The gap of a halide in r²SCAN+rVV10 is typically 25 to 35% too narrow, by our tests."], "structure": {"cell": {"a": 6.07, "b": 6.647, "c": 9.113, "alpha": 88.07, "beta": 90.45, "gamma": 89.39}, "sites": [["Ba", "1a", 0, 0, 0], ["Ca", "1b", 0, 0, 0.5], ["Sn", "2i", 0.5226, 0.4974, 0.2611], ["Cl", "2i", 0.2129, 0.814, 0.279], ["Cl", "2i", 0.2748, 0.8856, 0.7313], ["Cl", "2i", 0.2592, 0.3348, 0.4535], ["Cl", "2i", 0.2622, 0.3765, 0.0539]], "relaxed_in": "r²SCAN+rVV10", "before_relaxation": {"source": "a calculated one from the Alexandria database", "space_group": "P-1", "cell": {"a": 6.514, "b": 6.814, "c": 9.081, "alpha": 89.2, "beta": 89.99, "gamma": 88.59}, "sites": [["Ba", "1a", 0, 0, 0], ["Ca", "1b", 0, 0, 0.5], ["Sn", "2i", 0.4945, 0.4872, 0.262], ["Cl", "2i", 0.2047, 0.8099, 0.2755], ["Cl", "2i", 0.2499, 0.8622, 0.7279], ["Cl", "2i", 0.2635, 0.3208, 0.465], ["Cl", "2i", 0.2817, 0.3526, 0.037]]}}, "values": {"formation_energy_eV_per_atom": -2.0, "energy_above_hull_meV_per_atom": 68, "cohesive_energy_eV_per_atom": 3.82, "band_gap_eV": 3.67, "gap_is_direct": false, "least_direct_gap_eV": 3.85, "density_g_per_cm3": 3.16, "volume_Å3_per_atom": 30.62, "magnetic_order": "none", "formation_energy_with_spin_orbit_eV_per_atom": -1.995, "band_gap_with_spin_orbit_eV": 3.61, "least_direct_gap_with_spin_orbit_eV": 3.8, "dimensions_of_bonding": 3, "is_polar": false, "nearest_neighbours_Å": {"Sn–Cl": 2.6, "Ca–Cl": 2.73, "Ba–Cl": 3.03}, "neighbours": {"Ba": "6 Cl (2 at 3.03, 2 at 3.06 and 2 at 3.08 Å) [BaCl₆ octahedron, angles 71 to 109°]", "Ca": "6 Cl (2 at 2.73 and 4 at 2.76 Å) [CaCl₆ octahedron, angles 81 to 99°]", "Sn": "6 Cl at 2.60 to 3.25 Å", "Cl1 and Cl2": "1 Ca at 2.73 to 2.76 Å, 1 Sn at 2.81 to 2.82 Å and 1 Ba at 3.06 to 3.08 Å", "Cl3": "2 Sn at 2.60 and 3.15 Å and 1 Ca at 2.76 Å", "Cl4": "2 Sn at 2.61 and 3.25 Å and 1 Ba at 3.03 Å"}, "lowest_mixture_of_other_formulas": [{"formula": "SnCl2", "space_group": "Pnma", "share_of_atoms": 0.5, "formation_energy_eV_per_atom": -1.218, "structure_is_from": "the Materials Project"}, {"formula": "BaCl2", "space_group": "Pnma", "share_of_atoms": 0.25, "formation_energy_eV_per_atom": -3.03, "structure_is_from": "the Materials Project"}, {"formula": "CaCl2", "space_group": "Pbca", "share_of_atoms": 0.25, "formation_energy_eV_per_atom": -2.808, "structure_is_by_analogy": true}], "energy_above_that_mixture_meV_per_atom": 68}, "notes_on_the_results": {"notes": ["DFT reaches this structure both by itself and after a learned potential has taken the relaxation's first steps. No distortion of lower symmetry was looked for, except any that an order of spins or orbitals brings, so the crystal may be unstable against one.", "Through its 6 Cl, Ba shares edges with 2 Ca, and corners with 8 Sn. Through its 6 Cl, Ca shares edges with 2 Ba, and corners with 8 Sn. Through its 6 Cl, Sn shares edges with 2 Sn, and corners with 4 Ba and 4 Ca.", "The CaCl₂ in the mixture lies 10 meV per atom below a measured form, which is in space group Pnnm (COD 1011280).", "No moments survive from a start with parallel spins.", "The band gap is indirect, from the zone-boundary point k = (0, 0.5, 0.5) to the zone-boundary point k = (0, 0.5, 0). The least direct gap lies at the zone-boundary point k = (0, 0.5, 0). Here k is in the reciprocal axes of the conventional cell."], "on_the_method": {"known_error": "On compounds with a large volume per atom in our tests, it missed measured formation enthalpies by 0.06 eV per atom and volumes by 1.7% on average. Its competing phases and elements may have used any of our builds. Put on one zero, their energies agreed within 0.13 meV per atom in nine of ten, but about one magnetic run in fifty ended in another state."}}, "run_times": {"relaxation_and_ground_state": ["The learned potential PET-MAD, first guess at the structure, which DFT may not use (12 atoms): 14 s on 4 vCPUs (AMD EPYC).", "r²SCAN+rVV10 single point, 3 runs (12 atoms): from 9 s (24 k-points, spin-polarised) to 13 s (96 k-points) on 16 vCPUs (Intel Xeon), summing to 33 s.", "r²SCAN+rVV10 single point (12 atoms, 18 k-points): 11 s on 4 vCPUs (Intel Xeon).", "r²SCAN+rVV10 relaxation, 3 runs (12 atoms): from 6 s (18 k-points, 2 steps) to 13 s (24 k-points, 7 steps) on 16 vCPUs (Intel Xeon), summing to 29 s.", "r²SCAN+rVV10 single point with band energies, 2 runs (12 atoms, 24 k-points): 17 s (bands at 60 k-points) and 18 s (bands at 124 k-points) on 16 vCPUs (Intel Xeon).", "r²SCAN+rVV10+SOC single point with band energies (12 atoms, 18 k-points, bands at 14 k-points): 14 s on 16 vCPUs (Intel Xeon).", "Together these used 31 vCPU-minutes."]}}